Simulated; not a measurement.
{"material": "amorphous SiO₂/largely crystalline HfO₂ with an oxide layer of 75% Ac and 25% Ga", "family": "dipole layers between amorphous silica and largely crystalline hafnia", "design": {"dopant": "Ac", "codopant": "Ga", "share": 25}, "added_cations_1e14_per_cm2": {"Ac": 5.44, "Ga": 1.81}, "method": "Learned potentials made this structure. NEP89 quenched the two films, and PET-MAD relaxed them, and then, with every mass set to 25 u, melted the middle of the stack at 5000 K, held it at 3200 K for 4.5 ps, cooled it to 1400 K in 9 ps and then to 100 K, and relaxed it. r²SCAN at 500 eV (PAW, Γ point, dipole correction) then relaxed it for up to 12 steps, towards 0.12 eV/Å. Atoms tagged 0 stayed where the potentials put them, and those tagged 2 moved as one body. The undoped stacks' and crystalline oxides' values were calculated beforehand in the DFT code, with the same PAW files. A threshold shift is the vacuum step of a blank, which is the same stack with a layer of HfO₂, less this stack's.", "check_against_measurements": "This method missed its check: for six elements, differences between mean shifts were 0.32 V off, where 0.25 was allowed and predicting no change gives 0.44. That supports a large change's direction, and not its size. The other quantities are unchecked. No measured shift was compared for Ac. No measured shift was compared for Ga.", "limits": "There is no silicon channel, gate metal or fixed charge, and the layer was put at the interface by hand. The potentials have no explicit long-range electrostatics. PET-MAD's energies favour large dipoles more than r²SCAN's do, so it probably exaggerates differences between layers. The slab's free faces can set its gap. The melt's height is fixed by an assumed volume for each oxide, which the added thickness mostly repeats.", "note": "This is one small glass. Its step scatters from glass to glass by 0.6 to 1.2 V, depending on the layer, so only the mean of many is a prediction. A state's shares are as the DFT code divides it among the atoms, and another division would give other shares.", "zero_of_the_shifts": "The blank only adds HfO₂ to HfO₂, which should shift nothing, yet its vacuum step lies 0.26 ± 0.05 V from that of the stack with no layer, for an unknown cause. So the zero of these shifts is unsure by about that much, and those from the blank were mostly more negative than the measured ones.", "threshold_shift_of_all_cells_V": {"mean": -0.491, "standard_error": 0.072, "cells": 126, "mean_from_the_stack_with_no_layer": -0.238}, "r2SCAN": {"vacuum_step_hafnia_less_silica_eV": -2.154, "slab_gap_eV": 3.353, "highest_filled_state_shares": {"O": 0.92, "Si": 0.04, "Hf": 0.0, "Ga": 0.0, "Ac": 0.04}, "lowest_empty_state_shares": {"O": 0.43, "Si": 0.0, "Hf": 0.54, "Ga": 0.0, "Ac": 0.02}, "threshold_shift_V": 0.527, "largest_force_left_eV_per_angstrom": 0.432, "dopants": {"Ac": {"effective_coordination_number": 5.49, "oxygen_bond_angstrom": 2.523, "share_of_its_oxygens_on_Si": 0.34, "share_of_its_oxygens_on_Hf": 0.66}, "Ga": {"effective_coordination_number": 3.88, "oxygen_bond_angstrom": 1.843, "share_of_its_oxygens_on_Si": 0.5, "share_of_its_oxygens_on_Hf": 0.38}}, "Si_O_Si_bridges": 41, "oxygens_on_one_Si": 14, "O_O_bonds": 0}, "structure_from_the_learned_potentials": {"cell_angstrom": [10.5, 10.5, 30.0], "elements": "O O O Si O Si Si Si O O O O O O Si O Si Si O O O O O O Si O Si O O Si Si Si O Si O O O Si Si O O O O O O O O Si O O O Si O Si O O O O O O Si O Si O Si O Si O Si O Si O O O O O O O Hf O O O O O O Hf Hf Hf O Hf O Hf O O Hf O O O O O O O O O O Hf O O Hf O O O O Hf O Hf Hf O O O O Hf O Hf O O Hf O O O Hf Hf O O Hf Hf Hf Hf O Hf Hf O O Hf O O Ga O Ac O O O O O Ac Ac Ga O Ac O O Ac Ac O", "tags": "10100011111111100111100011000101010111110011101110101110000000100111000011211211212212221111122212121121122211221111222221211221111121222221222111111111111111111111", "positions_angstrom": [[3.265, 8.173, 10.321], [4.009, 0.845, 6.023], [1.583, 1.442, 13.219], [4.506, 9.771, 6.138], [3.148, 3.468, 6.491], [2.521, 4.906, 7.087], [2.838, 4.868, 9.942], [9.101, 1.768, 10.069], [6.56, 5.236, 15.21], [9.461, 5.2, 11.303], [10.158, 6.201, 13.744], [9.573, 0.621, 11.132], [1.193, 5.04, 9.988], [9.539, 6.58, 16.323], [7.3, 3.879, 14.761], [4.399, 2.02, 8.383], [7.486, 9.611, 6.33], [3.881, 1.993, 9.98], [8.495, 4.171, 13.676], [2.805, 0.912, 10.627], [7.137, 10.414, 11.955], [7.993, 0.663, 6.188], [10.472, 0.589, 6.573], [8.596, 8.468, 5.915], [6.411, 0.819, 10.77], [5.421, 7.736, 11.681], [9.773, 7.464, 6.471], [3.448, 8.718, 5.427], [9.188, 4.302, 8.601], [2.623, 0.54, 12.201], [3.411, 1.947, 7.086], [0.062, 6.973, 15.099], [0.634, 7.739, 5.582], [1.914, 2.589, 14.393], [2.069, 1.305, 7.744], [1.994, 9.553, 12.257], [2.008, 6.94, 12.451], [8.685, 9.852, 11.652], [10.147, 4.452, 10.035], [7.533, 1.936, 10.435], [2.666, 6.396, 6.379], [0.243, 10.16, 8.968], [8.826, 8.851, 10.339], [3.122, 3.355, 10.359], [0.593, 2.576, 15.331], [9.349, 5.873, 6.398], [5.865, 10.134, 9.83], [2.03, 8.141, 11.392], [0.713, 8.014, 10.466], [8.902, 1.745, 8.467], [5.17, 1.826, 10.936], [9.834, 4.478, 7.112], [3.932, 5.766, 10.743], [8.947, 5.541, 12.811], [10.186, 2.896, 10.455], [1.863, 9.152, 7.267], [10.144, 7.732, 8.048], [6.03, 9.548, 5.557], [9.42, 3.087, 6.307], [0.948, 4.583, 7.261], [9.185, 1.55, 6.866], [3.348, 5.159, 8.444], [4.618, 7.237, 10.43], [7.209, 9.273, 7.892], [2.166, 7.961, 6.153], [1.522, 6.283, 15.506], [10.195, 8.672, 9.416], [7.774, 6.562, 12.752], [1.078, 0.036, 7.629], [4.611, 9.432, 7.736], [5.838, 8.989, 8.69], [5.655, 7.423, 9.079], [2.405, 4.017, 13.896], [5.694, 7.771, 20.911], [1.789, 4.245, 24.521], [6.749, 2.612, 18.931], [9.8, 8.975, 18.354], [4.228, 0.736, 24.57], [9.624, 6.166, 20.284], [8.342, 4.629, 20.655], [1.824, 2.498, 22.564], [8.921, 0.981, 17.217], [1.788, 0.745, 24.517], [7.041, 7.74, 24.521], [0.511, 4.494, 20.952], [5.666, 4.239, 23.047], [0.418, 4.242, 23.045], [8.334, 5.988, 24.145], [5.905, 4.144, 20.982], [7.951, 2.654, 20.52], [6.787, 8.982, 18.538], [5.477, 9.358, 16.92], [8.148, 6.122, 18.63], [4.231, 4.238, 24.571], [5.666, 0.737, 23.048], [9.479, 0.741, 24.573], [3.125, 1.862, 15.391], [1.826, 9.49, 22.563], [4.271, 7.771, 16.921], [9.482, 4.24, 24.571], [8.24, 7.61, 20.615], [2.892, 7.737, 19.589], [9.797, 2.493, 22.755], [5.356, 5.397, 18.856], [8.413, 0.507, 20.24], [8.332, 9.488, 24.146], [9.802, 9.493, 22.757], [4.549, 2.488, 22.758], [10.021, 0.472, 18.868], [3.003, 4.368, 20.179], [7.076, 5.991, 22.562], [9.8, 5.99, 22.752], [5.065, 9.745, 14.963], [8.369, 7.826, 17.575], [9.724, 2.604, 19.431], [6.655, 6.03, 20.294], [8.331, 2.49, 24.148], [4.551, 9.487, 22.755], [7.077, 9.484, 22.564], [7.04, 4.242, 24.518], [1.79, 7.739, 24.515], [4.704, 3.516, 19.457], [1.827, 5.987, 22.559], [2.893, 1.586, 17.557], [0.861, 0.833, 20.552], [4.551, 5.988, 22.755], [0.415, 0.744, 23.048], [5.669, 0.349, 20.894], [3.306, 1.847, 19.642], [7.201, 8.417, 16.1], [7.122, 9.417, 20.494], [1.404, 2.799, 20.203], [9.482, 7.738, 24.567], [0.665, 5.995, 18.847], [0.418, 7.739, 23.043], [5.669, 7.737, 23.048], [3.082, 5.987, 24.143], [3.081, 2.49, 24.146], [4.231, 7.737, 24.571], [2.058, 6.169, 20.413], [3.082, 9.486, 24.145], [7.074, 2.488, 22.565], [7.038, 0.739, 24.518], [4.974, 1.194, 14.643], [0.313, 8.576, 15.299], [4.009, 0.753, 12.998], [7.313, 1.919, 17.268], [3.787, 10.25, 17.911], [6.087, 7.634, 13.791], [5.939, 0.96, 16.577], [9.184, 9.458, 13.117], [1.216, 0.292, 17.611], [6.285, 2.677, 14.309], [4.148, 6.291, 14.355], [3.386, 9.966, 20.498], [4.581, 5.398, 16.461], [2.498, 5.882, 13.806], [1.475, 2.95, 18.182], [10.171, 4.166, 17.115], [8.005, 3.293, 16.167], [0.526, 7.464, 20.984], [9.999, 0.266, 14.811], [1.918, 8.318, 17.402], [4.236, 3.174, 17.527]]}, "structure_after_r2SCAN": {"cell_angstrom": [10.5, 10.5, 30.0], "elements": "O O O Si O Si Si Si O O O O O O Si O Si Si O O O O O O Si O Si O O Si Si Si O Si O O O Si Si O O O O O O O O Si O O O Si O Si O O O O O O Si O Si O Si O Si O Si O Si O O O O O O O Hf O O O O O O Hf Hf Hf O Hf O Hf O O Hf O O O O O O O O O O Hf O O Hf O O O O Hf O Hf Hf O O O O Hf O Hf O O Hf O O O Hf Hf O O Hf Hf Hf Hf O Hf Hf O O Hf O O Ga O Ac O O O O O Ac Ac Ga O Ac O O Ac Ac O", "tags": "10100011111111100111100011000101010111110011101110101110000000100111000011211211212212221111122212121121122211221111222221211221111121222221222111111111111111111111", "positions_angstrom": [[3.109, 7.873, 10.098], [4.009, 0.845, 6.023], [1.81, 1.208, 13.025], [4.506, 9.771, 6.138], [3.148, 3.468, 6.491], [2.521, 4.906, 7.087], [2.882, 4.804, 9.936], [9.145, 1.714, 10.068], [6.833, 4.978, 15.084], [9.58, 5.096, 11.208], [9.869, 6.268, 13.538], [9.57, 0.582, 11.192], [1.248, 4.997, 9.929], [9.81, 6.384, 16.159], [7.516, 3.611, 14.584], [4.399, 2.02, 8.383], [7.486, 9.611, 6.33], [3.908, 1.959, 9.958], [8.73, 3.918, 13.527], [2.938, 0.739, 10.488], [7.093, 10.438, 11.957], [7.993, 0.663, 6.188], [10.472, 0.589, 6.573], [8.596, 8.468, 5.915], [6.416, 0.856, 10.753], [5.189, 7.886, 11.617], [9.773, 7.464, 6.471], [3.448, 8.718, 5.427], [9.188, 4.302, 8.601], [2.806, 0.272, 12.034], [3.411, 1.947, 7.086], [0.184, 6.748, 14.814], [0.634, 7.739, 5.582], [2.217, 2.331, 14.179], [2.069, 1.305, 7.744], [2.1, 9.326, 12.128], [1.952, 6.695, 12.3], [8.615, 9.821, 11.62], [10.231, 4.364, 9.958], [7.586, 1.932, 10.45], [2.666, 6.396, 6.379], [0.243, 10.16, 8.968], [8.735, 8.894, 10.256], [3.063, 3.267, 10.339], [0.911, 2.352, 15.128], [9.349, 5.873, 6.398], [5.872, 10.176, 9.798], [1.974, 7.925, 11.269], [0.573, 7.966, 10.486], [8.902, 1.745, 8.467], [5.209, 1.908, 10.91], [9.834, 4.478, 7.112], [4.04, 5.635, 10.739], [8.884, 5.314, 12.622], [10.303, 2.797, 10.358], [1.863, 9.152, 7.267], [10.144, 7.732, 8.048], [6.03, 9.548, 5.557], [9.42, 3.087, 6.307], [0.948, 4.583, 7.261], [9.185, 1.55, 6.866], [3.348, 5.159, 8.444], [4.576, 7.167, 10.375], [7.209, 9.273, 7.892], [2.166, 7.961, 6.153], [1.544, 5.844, 15.102], [10.141, 8.678, 9.401], [7.501, 5.953, 12.345], [1.078, 0.036, 7.629], [4.611, 9.432, 7.736], [5.838, 8.989, 8.69], [5.655, 7.423, 9.079], [2.763, 3.735, 13.673], [6.022, 7.417, 20.675], [2.14, 3.888, 24.262], [7.061, 2.254, 18.675], [10.048, 8.676, 18.13], [4.579, 0.379, 24.312], [9.931, 5.836, 20.02], [8.661, 4.29, 20.394], [2.175, 2.141, 22.306], [9.199, 0.658, 16.967], [2.139, 0.388, 24.259], [7.392, 7.382, 24.263], [0.838, 4.154, 20.702], [6.017, 3.882, 22.789], [0.768, 3.885, 22.787], [8.685, 5.631, 23.887], [6.228, 3.786, 20.728], [8.28, 2.306, 20.244], [7.023, 8.672, 18.33], [5.715, 9.036, 16.682], [8.42, 5.823, 18.4], [4.582, 3.881, 24.313], [6.016, 0.38, 22.79], [9.83, 0.384, 24.315], [3.415, 1.565, 15.14], [2.177, 9.133, 22.305], [4.523, 7.449, 16.674], [9.832, 3.883, 24.312], [8.568, 7.285, 20.39], [3.182, 7.39, 19.328], [10.148, 2.136, 22.497], [5.644, 5.036, 18.604], [8.748, 0.176, 20.01], [8.683, 9.131, 23.888], [10.153, 9.136, 22.499], [4.9, 2.131, 22.499], [10.33, 0.158, 18.586], [3.322, 4.014, 19.923], [7.427, 5.633, 22.304], [10.151, 5.633, 22.493], [5.222, 9.444, 14.772], [8.595, 7.548, 17.348], [10.036, 2.273, 19.175], [6.956, 5.676, 20.014], [8.682, 2.133, 23.89], [4.902, 9.13, 22.497], [7.428, 9.127, 22.306], [7.391, 3.885, 24.26], [2.141, 7.382, 24.256], [5.026, 3.157, 19.19], [2.178, 5.63, 22.3], [3.175, 1.274, 17.29], [1.184, 0.492, 20.295], [4.902, 5.631, 22.496], [0.766, 0.386, 22.789], [6.028, 0.026, 20.665], [3.61, 1.507, 19.376], [7.438, 8.138, 15.876], [7.48, 9.086, 20.241], [1.722, 2.465, 19.916], [9.833, 7.381, 24.309], [0.983, 5.664, 18.58], [0.768, 7.382, 22.784], [6.02, 7.38, 22.79], [3.432, 5.63, 23.885], [3.432, 2.132, 23.888], [4.582, 7.38, 24.313], [2.377, 5.811, 20.131], [3.433, 9.129, 23.887], [7.425, 2.131, 22.307], [7.388, 0.382, 24.26], [5.247, 0.874, 14.377], [0.615, 8.308, 15.017], [4.218, 0.418, 12.778], [7.592, 1.586, 16.997], [4.047, 9.939, 17.658], [6.294, 7.43, 13.562], [6.237, 0.63, 16.288], [9.041, 9.246, 13.043], [1.478, -0.023, 17.31], [6.464, 2.462, 14.109], [4.304, 6.089, 14.1], [3.73, 9.614, 20.211], [4.773, 5.066, 16.168], [2.694, 5.614, 13.53], [1.784, 2.646, 17.915], [10.464, 3.93, 16.796], [8.266, 2.973, 15.936], [0.847, 7.092, 20.747], [10.294, 0.019, 14.579], [2.157, 8.001, 17.117], [4.555, 2.812, 17.272]]}, "run_times": ["melt and quench of 2 cells with the learned potential PET-MAD, 64 runs (164 atoms): 3,773 to 7,438 s each on 4 vCPUs (AMD EPYC).", "r²SCAN relaxation, 128 runs (164 atoms): 340 to 8,489 s each on 16 vCPUs (AMD EPYC, Intel Xeon).", "HSE06 single point, 4 runs (164 atoms): 819 to 1,460 s each on 16 vCPUs (AMD EPYC)."]}